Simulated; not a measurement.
{"material": "bilayer Nb₂AgSe₄", "family": "van der Waals bilayers", "design": {"layer": "Nb2AgSe4"}, "joint": "bilayer Nb₂AgSe₄", "method": "Two layers in vacuum, at 0 K, with their atoms and lattice relaxed in r²SCAN+rVV10 (PAW, 500 eV, and 700 eV for the lattice). They are also pressed up to 1.2 Å closer and relaxed again, and the lower minimum is kept. Stiffnesses are those between the layers' centres of mass, with each plane of atoms free to move as a whole, and that for shear is the mean of two directions. The parted layers keep the joint's lattice. Where a crystal has two unlike gaps that alternate, only one is calculated. Band gaps are found on a k-mesh, where any spin–orbit shift is r²SCAN's, and any shift to HSE06 is interpolated from a mesh that may be coarser. Energies and forces have no spin–orbit coupling or dipole correction. No other stacking, magnetic order or charge-density wave is sought.", "check_against_measurements": {"summary": "Against the shear modes of few-layer graphene, hBN and 18 stacks of chalcogenides, measured by Raman scattering or pump and probe, the mean shear stiffness was 38% off in a change between two of them, and it met the check's bar only without Bi₂Te₃ (Zhao et al., 2014), which had been set aside beforehand. It was too low in every case, and by 26 to 62% in the tellurides, among them MnBi₂Te₄ (Bartram et al., 2022), the only magnet or ternary, and one crystal's softer direction was threefold off (Froehlicher et al., 2017). Against breathing modes the normal stiffness was too low in 17 of 20 crystals, and most of its error is from Bi₂Te₃ and MnBi₂Te₄, whose measurements others contradict. The gap was 0.15 Å wider on average than 26 bulk crystals' (Crystallography Open Database), or 0.08 Å without the four whose outermost atoms are pnictogens. The work of separation missed its bar, and at 0.19 J/m² off in a change did no better than predicting none.", "properties": {"shear stiffness": {"bar": "met", "least_change_taken_as_resolved": "40%"}, "normal stiffness": {"bar": "missed, with an error in a change of 76% on all 20 crystals, against a bar of 28%, and 104% for predicting no change", "least_change_taken_as_resolved": "80%"}, "gap between the layers": {"bar": "missed, with an error in a change of 0.33 Å, against a bar of 0.15, and 0.64 for predicting no change", "least_change_taken_as_resolved": "0.35 Å"}}, "failed": {"work of separation": "an error in a change of 0.19 J/m², against a bar of 0.10 and 0.19 for predicting no change"}}, "start": "The layers began as they lie in a library's structure of the crystal, which a learned potential had relaxed. The library doesn't list that structure as measured. Their gap began at 3.36 Å. Once relaxed, they were pressed 1.2 Å closer and relaxed again, which led to the same energy, within 0.002 J/m².", "spins": "The calculation has no spin polarisation.", "k_mesh": [18, 18], "values": {"normal_stiffness_GPa_per_nm": 72.8, "breathing_mode_per_cm": 20.5, "breathing_mode_share_of_rigid_motion": 0.98, "shear_stiffness_GPa_per_nm": 8.8, "shear_modes_per_cm": [7.2, 7.2], "gap_between_outermost_nuclei_angstrom": 3.129, "nearest_atoms": "Se–Se", "nearest_distance_angstrom": 3.72, "work_of_separation_J_per_m2": 0.409, "rigid_pull_angstrom_and_J_per_m2": [[-0.365, 0.0875], [-0.185, 0.0186], [-0.005, 0.0], [0.175, 0.0114], [0.355, 0.0388], [0.535, 0.0732], [0.715, 0.1092], [0.895, 0.1437], [1.075, 0.1753]], "one_layer_as_it_lies_in_the_joint": {"method": "r²SCAN+rVV10 without spin–orbit coupling", "band_gap_eV": 0}, "bilayer": {"method": "r²SCAN+rVV10 without spin–orbit coupling", "band_gap_eV": 0}}, "structure_before_relaxing": {"lattice_angstrom": [[3.5307, 0.0, 0.0], [-1.7654, 3.0577, 0.0], [0.0, 0.0, 43.2]], "symbols": ["Nb", "Se", "Se", "Ag", "Se", "Nb", "Se", "Nb", "Se", "Se", "Ag", "Se", "Nb", "Se"], "positions_angstrom": [[0.0, 0.0, 18.276], [1.765, 1.019, 16.603], [1.765, 1.019, 19.92], [0.0, 0.0, 14.693], [0.0, 0.0, 12.154], [1.765, 1.019, 10.505], [0.0, 0.0, 8.863], [0.0, 0.0, 32.693], [1.765, 1.019, 31.019], [1.765, 1.019, 34.337], [0.0, 0.0, 29.11], [0.0, 0.0, 26.57], [1.765, 1.019, 24.921], [0.0, 0.0, 23.28]], "layer": [0, 0, 0, 0, 0, 0, 0, 1, 1, 1, 1, 1, 1, 1]}, "structure": {"lattice_angstrom": [[3.5006, 0.0, 0.0], [-1.7503, 3.0316, 0.0], [0.0, 0.0, 43.2]], "symbols": ["Nb", "Se", "Se", "Ag", "Se", "Nb", "Se", "Nb", "Se", "Se", "Ag", "Se", "Nb", "Se"], "positions_angstrom": [[0.0, 0.0, 18.416], [1.75, 1.011, 16.75], [1.75, 1.011, 20.038], [0.0, 0.0, 14.871], [0.0, 0.0, 12.358], [1.75, 1.011, 10.715], [0.0, 0.0, 9.095], [0.0, 0.0, 32.489], [1.75, 1.011, 30.824], [1.75, 1.011, 34.11], [0.0, 0.0, 28.945], [0.0, 0.0, 26.433], [1.75, 1.011, 24.789], [0.0, 0.0, 23.167]], "layer": [0, 0, 0, 0, 0, 0, 0, 1, 1, 1, 1, 1, 1, 1]}, "run_times": ["r²SCAN+rVV10 relaxation of the lattice in the DFT code, 2 runs (14 atoms): 209 to 339 s each on 16 vCPUs (AMD EPYC).", "r²SCAN+rVV10 relaxation, 3 runs (7 to 14 atoms): 28 to 43 s each on 16 vCPUs (AMD EPYC).", "r²SCAN+rVV10 single points, 9 runs (14 atoms): 169 to 1,861 s each on 16 vCPUs (AMD EPYC, Intel Xeon).", "r²SCAN+rVV10 band edges, 2 runs (7 to 14 atoms): 18 to 47 s each on 16 vCPUs (AMD EPYC, Intel Xeon)."]}